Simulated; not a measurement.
{"formula": "Zn4V2O9", "space_group": "P2_1", "property": "refractive index and optical absorption", "method": {"name": "r²SCAN by independent particles, moved to HSE06's gap, without excitons, local fields, phonons or spin–orbit coupling", "program": "dft", "known_error": "In our tests on 54 crystals with direct gaps over 1.2 eV, it missed the refractive index measured below the gap by 3% on average, while Abbe numbers were about a quarter too high, and absorption near the edge was often only half the measured."}, "notes": ["The onsets share the error of HSE06's gap. In our tests on 25 oxides of early transition metals to which it gave 2 to 4 eV, HSE06 missed the measured gap, mostly an edge of absorption, by 0.4 eV on average, and was usually too wide.", "The remaining notes are on the crystal's structure and ground state.", "In our tests on thirteen oxides of pentavalent V, the gap in r²SCAN was from 13% narrower than the measured one to 30% wider, and more often wider."], "structure": {"cell": {"a": 9.668, "b": 8.135, "c": 10.326, "beta": 117.27}, "sites": [["Zn", "2a", 0.0635, 0, 0.2366], ["Zn", "2a", 0.0664, 0.3882, 0.2273], ["Zn", "2a", 0.1936, 0.7517, 0.0823], ["Zn", "2a", 0.2518, 0.0068, 0.7402], ["Zn", "2a", 0.2607, 0.3816, 0.7376], ["Zn", "2a", 0.285, 0.7031, 0.3885], ["Zn", "2a", 0.3976, 0.4536, 0.2069], ["Zn", "2a", 0.4403, 0.0301, 0.2824], ["V", "2a", 0.0425, 0.7037, 0.5565], ["V", "2a", 0.144, 0.1748, 0.0035], ["V", "2a", 0.3598, 0.1894, 0.5202], ["V", "2a", 0.4678, 0.6776, 0.9696], ["O", "2a", 0.0115, 0.1824, 0.0794], ["O", "2a", 0.0581, 0.878, 0.6616], ["O", "2a", 0.0796, 0.5307, 0.6683], ["O", "2a", 0.0716, 0.3144, 0.8707], ["O", "2a", 0.131, 0.1964, 0.6013], ["O", "2a", 0.1377, 0.9768, 0.9455], ["O", "2a", 0.1848, 0.718, 0.5096], ["O", "2a", 0.1863, 0.1892, 0.3658], ["O", "2a", 0.2214, 0.5411, 0.2342], ["O", "2a", 0.2591, 0.8911, 0.2555], ["O", "2a", 0.3205, 0.2277, 0.1486], ["O", "2a", 0.3456, 0.195, 0.8852], ["O", "2a", 0.3461, 0.6294, 0.0454], ["O", "2a", 0.3825, 0.3713, 0.6076], ["O", "2a", 0.3972, 0.0253, 0.6404], ["O", "2a", 0.4154, 0.8555, 0.878], ["O", "2a", 0.4482, 0.5263, 0.8454], ["O", "2a", 0.4987, 0.1765, 0.4597]], "relaxed_in": "r²SCAN", "starting_structure": "a measured one from the Crystallography Open Database"}, "values": {"refractive_index_at_long_wavelengths": 2.06, "electronic_permittivity": 4.23, "refractive_index_at_589_nm": 2.12, "refractive_index_at_589_nm_by_polarisation": {"at 20° from a": 2.09, "along b": 2.12, "at 47° from c": 2.15}, "birefringence_at_long_wavelengths": 0.054, "birefringence_at_589_nm": 0.063, "abbe_number": 23, "onset_of_direct_absorption_at_1_per_μm_eV": 4.27, "onset_above_band_gap_eV": 0.27, "onset_of_direct_absorption_at_10_per_μm_eV": 4.59, "direct_absorption_at_589_nm_per_μm": 0, "efficiency_of_an_ideal_solar_cell_0.5_μm_thick_by_direct_absorption_percent": 0.0}, "ground_state": {"method": "r²SCAN", "program": "dft", "energy_above_hull_meV_per_atom": 8, "magnetic_order": "none"}, "notes_on_the_results": {"notes": ["Every transition is moved up by 1.28 eV, which makes the least direct gap 4.01 eV, as in HSE06. The band gap in HSE06 is 3.99 eV, and without phonons nothing is absorbed between the two.", "The transition across r²SCAN's least direct gap, at Γ, is forbidden or nearly so: its Kane energy 2|p|²/m is under 0.01 eV. The first transition at that point whose mean Kane energy is 1 eV or more lies 1.24 eV higher.", "Some polarisation reaches 1 per μm at 4.07 eV, and at 4.32 eV all of them do, a spread of 0.24 eV. The first polarisation lies at 9° from a and the last at 29° from c, 43° apart. In between, the strongest absorption falls back to 0.96 per μm, at 4.18 eV.", "Up to 11 eV, the mean ε₂, smoothed, has peaks of 4.4 at 5.5 eV and 5.4 at 7.3 eV."]}, "run_times": {"this_property": ["HSE06 single point with band energies (60 atoms, 20 k-points, bands at 2 k-points): 2.2 min on 32 vCPUs (Intel Xeon).", "r²SCAN single point with independent-particle optics, 2 runs (60 atoms, 30 k-points): 96 s (1 k-point for the optics, 129 empty bands) and 20 min (202 empty bands) on 16 vCPUs (AMD EPYC).", "Together these used 6.9 vCPU-hours."]}}